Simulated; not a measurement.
{"formula": "C24H30Cd2N2O10", "space_group": "P-1", "property": "refractive index and optical absorption", "method": {"name": "r²SCAN+rVV10 by independent particles, moved to HSE06's gap, without excitons, local fields, phonons or spin–orbit coupling", "program": "dft", "known_error": "In our tests on 54 crystals with direct gaps over 1.2 eV, it missed the refractive index measured below the gap by 3% on average, while Abbe numbers were about a quarter too high, and absorption near the edge was often only half the measured."}, "notes": ["Local fields would lower the index and the absorption most for light polarised perpendicular to its chains.", "Coordinates of k are in the reciprocal axes of the conventional cell.", "The remaining notes are on the crystal's structure and ground state.", "The gap in r²SCAN+rVV10 is typically 20 to 30% too narrow, by our tests."], "caution": "The crystal's structure or ground state is in some doubt; see the notes after the results.", "structure": {"cell": {"a": 5.774, "b": 9.595, "c": 12.043, "alpha": 106.26, "beta": 108.92, "gamma": 91.7}, "sites": [["N", "2i", 0.0165, -0.0025, 0.3815], ["H", "2i", 0.0417, 0.3745, 0.3085], ["H", "2i", 0.0968, 0.7939, 0.5793], ["H", "2i", 0.038, 0.3758, 0.9437], ["H", "2i", 0.1615, 0.0502, 0.6717], ["H", "2i", 0.1374, 0.792, 0.3776], ["H", "2i", 0.1757, 0.4463, 0.1552], ["H", "2i", 0.2021, 0.8919, 0.9404], ["H", "2i", 0.1858, 0.1891, 0.5272], ["H", "2i", 0.1911, 0.5483, 0.5383], ["H", "2i", 0.3096, 0.8502, 0.8317], ["H", "2i", 0.3281, 0.9414, 0.501], ["H", "2i", 0.4516, 0.4625, 0.5797], ["H", "2i", 0.3221, 0.1911, 0.9448], ["H", "2i", 0.423, 0.6731, -0.0107], ["H", "2i", 0.53, 0.352, 0.7409], ["Cd", "2i", 0.1855, 0.0563, 0.2504], ["C", "2i", -0.0014, 0.1343, 0.4715], ["C", "2i", 0.0215, 0.4917, 0.1782], ["C", "2i", 0.0548, 0.5498, 0.7362], ["C", "2i", 0.0997, 0.4095, 0.878], ["C", "2i", 0.1364, 0.8944, 0.446], ["C", "2i", 0.2554, 0.4945, 0.7073], ["C", "2i", 0.345, 0.5422, 0.6184], ["C", "2i", 0.3024, 0.3536, 0.8512], ["C", "2i", 0.3763, 0.3965, 0.7649], ["C", "2i", 0.4143, 0.8469, 0.1421], ["C", "2i", 0.5036, 0.6907, 0.6706], ["C", "2i", 0.4461, 0.2584, 0.922], ["O", "2i", 0.1965, 0.9106, 0.8628], ["O", "2i", 0.2163, 0.8815, 0.0772], ["O", "2i", 0.4079, 0.2693, 0.4005], ["O", "2i", 0.5469, 0.7692, 0.7806], ["O", "2i", 0.5039, 0.0976, 0.7422]], "relaxed_in": "r²SCAN+rVV10", "starting_structure": "a measured one from the Crystallography Open Database"}, "values": {"refractive_index_at_long_wavelengths": 1.7, "electronic_permittivity": 2.9, "refractive_index_at_589_nm": 1.73, "refractive_index_at_589_nm_by_polarisation": {"at 51° from b": 1.62, "at 39° from a": 1.76, "at 14° from c": 1.8}, "birefringence_at_long_wavelengths": 0.17, "birefringence_at_589_nm": 0.188, "abbe_number": 36, "onset_of_direct_absorption_at_1_per_μm_eV": 5.38, "onset_above_band_gap_eV": 0.04, "onset_of_direct_absorption_at_10_per_μm_eV": 5.6, "direct_absorption_at_589_nm_per_μm": 0, "efficiency_of_an_ideal_solar_cell_0.5_μm_thick_by_direct_absorption_percent": 0.0}, "ground_state": {"method": "r²SCAN+rVV10", "program": "dft", "energy_above_hull_meV_per_atom": 117, "magnetic_order": "none"}, "notes_on_the_results": {"notes": ["Every transition is moved up by 0.99 eV, which makes the least direct gap 5.34 eV, as in HSE06. That is also its band gap.", "The transition across r²SCAN+rVV10's least direct gap, at the zone-boundary point k = (0.5, 0, −0.5), is forbidden or nearly so: its Kane energy 2|p|²/m is under 0.01 eV. The first transition at that point whose mean Kane energy is 1 eV or more lies 0.30 eV higher.", "Some polarisation reaches 1 per μm at 5.36 eV, and at 5.70 eV all of them do, a spread of 0.34 eV. The first polarisation lies at 35° from b and the last at 52° from b, 81° apart.", "Up to 12 eV, the mean ε₂, smoothed by 0.1 eV, has peaks of 4.1 at 6.1 eV and 2.5 at 7.8 eV.", "The onsets share the error of HSE06's gap. In our tests on crystals other than halides to which it gave 4 to 6 eV, HSE06 missed 14 measured band gaps by 0.4 eV on average, nearly always too narrow, and 28 edges of absorption by as much, either way.", "The remaining notes are on the crystal's structure and ground state.", "The crystal's relaxation moved far from the starting structure.", "Its volume ends 7% smaller than in the measured structure from which it began. The calculation leaves out thermal and zero-point expansion."]}, "run_times": {"this_property": ["HSE06 single point with band energies (68 atoms, 12 k-points, bands at 6 k-points): 27 s on 32 vCPUs (AMD EPYC).", "r²SCAN+rVV10 single point with independent-particle optics (68 atoms, 36 k-points, 18-point k-mesh for the optics, 271 bands, k·p interpolation between the k-points): 52 s on 16 vCPUs (AMD EPYC).", "r²SCAN+rVV10 single point with independent-particle optics (68 atoms, 36 k-points, 1 k-point for the optics, 99 empty bands): 33 s on 16 vCPUs (AMD EPYC).", "Together these used 37 vCPU-minutes."]}}